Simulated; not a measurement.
{"formula": "LiTiO(AsO4)", "space_group": "Pnma", "property": "refractive index and optical absorption", "method": {"name": "r²SCAN by independent particles, moved to HSE06's gap, without excitons, local fields, phonons or spin–orbit coupling", "program": "dft", "known_error": "In our tests on 54 crystals with direct gaps over 1.2 eV, it missed the refractive index measured below the gap by 3% on average, while Abbe numbers were about a quarter too high, and absorption near the edge was often only half the measured."}, "notes": ["The onsets share the error of HSE06's gap. In our tests on 35 oxides of early transition metals to which it gave over 4 eV, HSE06's gap was always wider than the measured one, mostly an edge of absorption, by 1.0 eV on average.", "Coordinates of k are in the reciprocal axes of the conventional cell.", "The remaining notes are on the crystal's structure and ground state.", "In a wide-gap oxide of Ti, V, Nb, Ta, Mo or W, the gap in r²SCAN is typically 0 to 15% below the measured edge of absorption, by our tests."], "values": {"refractive_index_at_long_wavelengths": 1.88, "electronic_permittivity": 3.54, "refractive_index_at_589_nm": 1.92, "refractive_index_at_589_nm_by_polarisation": {"along a": 2.03, "along b": 1.84, "along c": 1.87}, "birefringence_at_long_wavelengths": 0.168, "birefringence_at_589_nm": 0.183, "abbe_number": 35, "onset_of_direct_absorption_at_1_per_μm_eV": 5.44, "onset_above_band_gap_eV": 0.23, "onset_of_direct_absorption_at_10_per_μm_eV": 6.03, "direct_absorption_at_589_nm_per_μm": 0, "efficiency_of_an_ideal_solar_cell_0.5_μm_thick_by_direct_absorption_percent": 0.0}, "structure": {"cell": {"a": 7.506, "b": 6.589, "c": 7.46}, "sites": [["Li", "4a", 0, 0, 0], ["Ti", "4c", 0.1641, 0.25, 0.2756], ["As", "4c", 0.3734, 0.25, 0.8694], ["O", "4c", 0.0627, 0.25, 0.5099], ["O", "4c", 0.1888, 0.25, 0.9993], ["O", "4c", 0.3845, 0.25, 0.3348], ["O", "8d", 0.126, 0.5459, 0.2352]], "relaxed_in": "r²SCAN", "starting_structure": "a calculated one from the Materials Project"}, "ground_state": {"method": "r²SCAN", "program": "dft", "energy_above_hull_meV_per_atom": 0, "magnetic_order": "none"}, "notes_on_the_results": {"notes": ["Every transition is moved up by 1.44 eV, which makes the least direct gap 5.36 eV, as in HSE06. The band gap in HSE06 is 5.20 eV, and without phonons nothing is absorbed between the two.", "The transition across r²SCAN's least direct gap, at a point near k = (0, 0, 0.33), is weak: its Kane energy 2|p|²/m is 0.01 eV, as a mean over polarisations (0.03 along a, 0.00 along b and 0.01 along c). That is summed over the 2 transitions within about 0.03 eV of the lowest. The first transition at that point whose mean Kane energy is 1 eV or more lies 0.96 eV higher.", "The polarisations' onsets lie close together: their spread, from where one reaches 1 per μm to where all do, is 0.06 eV.", "Up to 12 eV, the mean ε₂, smoothed, has peaks of 7.1 at 6.7 eV and 4.2 at 8.6 eV."]}, "run_times": {"this_property": ["HSE06 single point with band energies (32 atoms, 3×3×3 k-mesh, bands at 8 k-points): 63 s on 16 vCPUs (AMD EPYC).", "r²SCAN single point with independent-particle optics, 2 runs (32 atoms, 48 k-points): 49 s (1 k-point for the optics, 72 empty bands) and 16 min (105 empty bands) on 4 vCPUs (AMD EPYC).", "Together these used 85 vCPU-minutes."]}}